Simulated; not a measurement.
{"formula": "LaZnGa2", "space_group": "Cmcm", "property": "optical response and colour of a metal", "method": {"name": "r²SCAN", "program": "dft", "known_error": "In our tests on 21 metals, its reflectance near 633 nm missed the measured one by 4 percentage points in the median, but by 19 to 28 in copper, TiN and AuAl₂, and in an earlier test by 38 in VN."}, "notes": ["The spectrum is that of independent particles, without local fields or spin–orbit coupling. The free electrons' damping isn't calculated, but taken as 0.1 eV. The transitions between bands are smeared by 0.1 eV, and their lifetimes, which would smooth peaks and dips, are left out.", "A reflectance is a flat surface's at normal incidence, and the colour is that of its mirror reflection in daylight. They and ε are means over polarisations. The film is free-standing and has that mean ε, and the sunlight is AM1.5G. The sphere is far smaller than the wavelength, and a value for a range is a mean over photon energy.", "r²SCAN misplaces the f levels of La, so the transitions from or to them are unreliable.", "The lowest plasmon is taken as the first energy at which ε₁ rises through zero with an ε₂ under 2, or under 5 if that zero is sharp. The strongest peak of energy loss can lie far higher. Over 8 eV ε₁ often grazes zero, so the plasmon can be many eV wide, and another zero could have counted. Its energy hasn't been tested against measurement."], "values": {"unscreened_plasma_energy_of_free_electrons_eV": 4.24, "least_unscreened_plasma_energy_over_polarisations_eV": 3.55, "polarisation_of_plasmon_and_onset": "along c", "lowest_plasmon_eV": 13.14, "interband_onset_eV": null, "reflectance_percent": {"450 nm": 59, "550 nm": 63, "633 nm": 62, "650 nm": 61}, "permittivity_at_633_nm": {"ε1": -2.1, "ε2": 30}, "interband_ε2": {"0.5 eV": 45, "0.75 eV": 36, "1 eV": 39, "1.25 eV": 32, "1.5 eV": 34, "2 eV": 29, "3 eV": 16, "5 eV": 9.1}, "plasmonic_quality_−ε1/ε2_at_633_nm": 0.07, "colour_CIELAB": {"L*": 83, "a*": -2, "b*": 3, "C*": 4}, "sunlight_absorbed_by_an_opaque_piece_percent": 38, "daylight_through_a_10_nm_film_percent": 16, "width_of_hyperbolic_range_eV": 0.0, "absorption_of_a_small_sphere_in_water_um2_per_um3": {"400 to 700 nm": 13, "700 to 1350 nm": 3.9}, "mean_interband_ε2_from_800_to_2500_nm": 36}, "structure": {"cell": {"a": 4.515, "b": 10.806, "c": 6.862}, "sites": [["La", "4c", 0, 0.1096, 0.25], ["Zn", "4c", 0, 0.8141, 0.25], ["Ga", "8f", 0, 0.3891, 0.0608]], "relaxed_in": "r²SCAN", "starting_structure": "a calculated one from the Alexandria database"}, "ground_state": {"method": "r²SCAN", "program": "dft", "energy_above_hull_meV_per_atom": 137, "magnetic_order": "none"}, "notes_on_the_results": {"notes": ["The free electrons' plasma energy is 4.24 eV (3.6 along a, 4.4 along b and 4.7 along c). The plasmon is given for light polarised along c, where the crystal conducts best. With the transitions between bands, the lowest plasmon lies at 13.14 eV, where that polarisation's ε₁ rises through zero and ε₂, with the free electrons' part, is 0.30.", "For light polarised along c, the ε₂ of the transitions between bands is already over 1 at 0.3 eV, the lowest energy that is looked at, so no onset is given. A clear window, in which it stays under 1 just above the plasmon, is looked for only where the plasmon lies under 5 eV.", "At 633 nm, by axis, ε is 6.7 + 32i along a, −8.1 + 31i along b and −5.0 + 27i along c. Depending on the polarisation, it reflects 58% along a, 65% along b and 62% along c, a contrast of 7 points.", "The absorption of a small sphere of it in water has no strong, clear peak between 0.5 and 5 eV, but rises to 61 μm² per μm³ by 5 eV. The sphere's plasmon needs ε₁ near −3.5 and a small ε₂.", "From 0.65 eV to 2.18 eV, ε₁ is negative for one polarisation and positive for another. But to count as hyperbolic it has to be larger in size than ε₂ in both, and no such range is 0.05 eV wide. Within that stretch it comes nearest at 0.74 eV, where ε is 8.2 + 31i along a, 2.1 + 39i along b and −12 + 49i along c."]}, "run_times": {"this_property": ["r²SCAN single point with independent-particle optics (8 atoms, 384 k-points, 123 bands, k·p interpolation between the k-points): 76 s on 4 vCPUs (AMD EPYC)."]}}